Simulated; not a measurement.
{"fragment": "IrO(acac)", "formula": "IrC5H7O3", "abbreviations": {"acac": "acetylacetonate, C5H7O2"}, "face": "Ir(100)", "about": "Part of a network of reactions for the thermal atomic layer deposition of Ir on itself. The slab was cut from the crystal at rev-vdW-DF2's lattice (a = 3.859 Å), and is 7.7 Å thick, with its lowest 60% of atoms held. In rev-vdW-DF2 its surface energy is 22% above that of the lowest face that was tried, (111). In rev-vdW-DF2's tests of this slab with Cl, CO and an adatom, a finer k-mesh than the energies' moved an energy of adsorption by up to 0.009 eV (0.5%), a wider cell (where the site was the same) by 0.02 eV (0.9%), and more held layers by 0.06 eV (3.3%), where the percentages are of those energies' mean size. This face is as it was cut. A real clean Ir(100) takes on a denser, nearly hexagonal top layer, which many adsorbates undo, and which wasn't calculated.", "method": "Plane-wave PAW DFT. rev-vdW-DF2 made the structures and vibrations, from starts that learned potentials proposed, and r²SCAN+rVV10, optB88-vdW and RPBE are single points on those structures. optB88-vdW is close kin to rev-vdW-DF2, so their agreement shows little, and RPBE has no dispersion, so it binds large fragments too weakly. A star marks what is adsorbed. Each fragment is alone in its cell on a clean face, where a film that grows is crowded and rough. Energies are electronic, with no zero-point energy unless they say so. The slab is Ir80, with its lowest 48 atoms held, in a cell of 1.19 nm² by 25 Å, with a dipole correction. Its k-mesh is 2×2 shifted for structures and 3×3 shifted for energies, which are extrapolated from a Gaussian smearing of 0.2 eV. Each energy had a search for lower electronic states. rev-vdW-DF2's also tested for a magnet, and the other methods have spin only where it found one. Free molecules and solids were relaxed in rev-vdW-DF2 too, in cells and meshes of their own, and each method has one cutoff for them and the slab. Atoms count as bonded within 1.22 times the sum of their covalent radii plus 0.1 Å, and hollows of different stacking aren't told apart. Wavenumbers are with the slab held still, so by the reduced mass the stretch of a bond to one of its atoms is too low, by up to about half where that atom is much the lighter.", "search": "The learned potential PET-MAD relaxed 112 starts, which were made by docking it at random sites. It then tried 96 changes to the lowest. Another learned potential relaxed 144 more starts. DFT relaxed 5 of the proposed structures.", "known_errors": ["Against 9 binding energies of H, O and small molecules on Ru, Rh and Ir, derived from measurements, the mean absolute error was 0.33 eV (29% of the mean size) in rev-vdW-DF2, 0.49 (43%) in r²SCAN+rVV10, 0.33 (29%) in optB88-vdW and 0.29 (25%) in RPBE. In rev-vdW-DF2, all of them were too strong. RPBE's error is mostly that of NH₃ and two alkanes, which it binds too weakly or not at all. In rev-vdW-DF2, 7 differences between them of over 0.2 eV (0.61 on average) were 25% off, and 100% had the right sign. So rev-vdW-DF2 missed our pass mark (0.2 eV and 25%, with differences under 50% off and 85% right in sign). Trends between faces are barely tested. No measured case had a halogen, a precursor or a large ligand, or was on Mo or a compound.", "In all 26 whole reactions that were checked against tabulated enthalpies (of metal halides, carbonyls and RuO₄), all four methods put the way from the gaseous precursor to the film too far uphill, by a mean 1.6 to 1.9 eV a molecule (47% to 57% of the mean size). Their spread doesn't show this error, and how it's shared among the steps is unknown.", "A random 75 early fragments were searched again, about three times as hard and from another seed. In rev-vdW-DF2 that found a state over 0.1 eV lower (3% of a mean formation energy) in 6 of them, by at most 0.8 eV. The larger ones among them had had about 50 to 65 starts on PET-MAD, where later ones have 112."], "first_starts_that_became_something_else_on_PET-MAD": {"IrO(CH3C(O)CC(CH3)O)* + H*": 5, "IrO* + acac*": 4, "Ir(CH3C(O)CC(CH3)O)* + H* + O*": 1}, "formation_energy_eV": {"reaction": "Ir(solid) + 5 CH4(g) + 3 H2O(g) → IrO(acac)* + 9.5 H2(g)", "rev-vdW-DF2": 4.87, "r²SCAN+rVV10": 5.22, "optB88-vdW": 4.68, "RPBE": 7.71, "range": "3.03 eV, 54% of their mean size (0.54 eV without RPBE)", "signs": "agree"}, "in_rev-vdW-DF2": {"bonded": "Ir to 4 Ir; C to 1 Ir (×3); O to 1 Ir (×3)", "bonds_to_the_slab_Å": {"Ir1–Ir(s)": [2.54, 2.59, 2.71, 2.8], "C6–Ir(s)": [2.18], "O7–Ir(s)": [2.08], "C8–Ir(s)": [2.31], "C10–Ir(s)": [2.17], "O15–Ir(s)": [2.0], "O16–Ir(s)": [1.97]}, "own_bonds_Å": {"C2–C6": 1.51, "Ir1–O7": 2.11, "C6–O7": 1.41, "C6–C8": 1.46, "C8–C10": 1.49, "C10–C11": 1.52, "C10–O15": 1.36, "Ir1–O16": 1.86}, "bader_charge_e": -1.01, "bader_charges_e": {"Ir1": 0.53, "C2": 0.03, "C6": 0.41, "O7": -0.95, "C8": -0.12, "C10": 0.51, "C11": 0.03, "O15": -0.94, "O16": -0.74}, "work_function_eV": {"clean": 5.81, "with_it": 4.99}, "d_band_centre_of_the_bonded_atoms_when_clean_eV": -2.02, "largest_move_of_a_slab_atom_Å": 0.18, "wavenumbers_cm-1": "79 87 118 134 145 155 174 185 201 239 240 264 288 320 352 411 418 436 478 528 590 626 649 781 807 885 919 975 994 1005 1053 1127 1158 1208 1338 1347 1348 1408 1410 1417 1418 2912 2916 2972 2984 3028 3032 3064", "poses_and_their_eV_above_it_on_the_structures_mesh": [["Ir to 4 Ir; C to 1 Ir (×3); O to 1 Ir (×3)", 0.0], ["Ir to 4 Ir; C to 1 Ir (×2); O to 1 Ir; O to 2 Ir", 0.04], ["Ir to 4 Ir; C to 1 Ir (×2); O to 1 Ir (×2)", 0.16], ["Ir to 2 Ir; C to 1 Ir (×2); O to 2 Ir (×2)", 0.37], ["Ir to 2 Ir; C to 1 Ir (×2); C to 2 Ir; O to 1 Ir; O to 2 Ir", 0.41]], "structure_Å": "Ir1 0.00 0.00 1.81; C2 0.27 3.45 3.06; H3 0.47 3.06 4.07; H4 -0.72 3.09 2.73; H5 0.24 4.55 3.09; C6 1.34 2.96 2.11; O7 1.41 1.56 2.04; C8 2.62 3.67 2.06; H9 2.59 4.66 2.52; C10 3.98 3.08 2.06; C11 4.96 3.68 3.06; H12 4.73 3.29 4.06; H13 4.90 4.78 3.07; H14 5.99 3.38 2.79; O15 4.10 1.72 1.97; O16 -1.12 -1.46 2.09; Ir(s) 1.47 -1.59 0.04; Ir(s) 1.47 1.12 0.00; Ir(s) -1.36 -1.65 0.14; Ir(s) -1.35 1.22 0.04; Ir(s) 1.37 3.88 0.13; Ir(s) 4.18 3.90 0.07; Ir(s) 4.20 1.14 0.06"}, "run_times": ["a search for a fragment's poses with the learned potential PET-MAD (96 atoms): 1,104 s on 16 vCPUs (AMD EPYC).", "relaxations with a learned potential, and not DFT (96 atoms): 35 s on one shared H100.", "rev-vdW-DF2 relaxation of a slab, 6 runs (80 to 96 atoms): 58 to 602 s each on 16 vCPUs (AMD EPYC, Intel Xeon).", "rev-vdW-DF2 single point on a slab, with a search for lower electronic states, 4 runs (80 to 96 atoms): 29 to 641 s each on 16 vCPUs (AMD EPYC).", "r²SCAN+rVV10 single point on a slab, with a search for lower electronic states, 2 runs (80 to 96 atoms): 193 to 228 s each on 16 vCPUs (AMD EPYC).", "optB88-vdW single point on a slab, with a search for lower electronic states, 2 runs (80 to 96 atoms): 49 to 63 s each on 16 vCPUs (AMD EPYC).", "RPBE single point on a slab, with a search for lower electronic states, 2 runs (80 to 96 atoms): 56 to 65 s each on 16 vCPUs (AMD EPYC).", "rev-vdW-DF2 force constants of an adsorbate by finite differences in the DFT code, 3 runs (96 atoms): 650 to 1,160 s each on 16 vCPUs (AMD EPYC)."]}